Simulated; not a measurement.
{"formula": "Sr3Al2As4", "space_group": "C2/c", "property": "point defect", "of": {"defect": "Si on Al's site"}, "method": {"name": "r²SCAN+rVV10 supercell at one k-point, searched from several starting structures in PBEsol, corrected for its size, and set against HSE06's band edges", "program": "VASP 6.6.1, with our DFT code for the band edges and the permittivity, and pydefect 0.10.1 for the correction", "known_error": "Twenty donors' levels were 0.15 eV from measured ones on average, but the seven deeper than 0.1 eV were 0.4 off and the worst 1.4; formation energies were 0.5 eV off for Schottky and Frenkel pairs, nearly all in halides, and a like calculation of neutral oxygen vacancies was 0.8 eV off."}, "notes": ["Charges from +1 to −1 were calculated, in a supercell of 54 atoms whose images lie 10.4 Å apart. There, at one mean-value k-point, away from Γ, VASP relaxed eleven defect structures with PBEsol, and then, with r²SCAN+rVV10, the best at each charge that the defect held. A relaxation stops, often at its first step in the second functional, once it is predicted to gain under 4 meV more in the first or 8 meV in the second, and that gain is counted. One that runs out of steps may have up to 50 meV left. The size correction (after Kumagai and Oba) uses a static permittivity of 13.6 to 17.4 by axis.", "Only the nearest neighbours are listed, so longer bonds may be left out.", "The remaining notes are on the crystal's structure and ground state.", "The gap in r²SCAN+rVV10 is typically 20 to 30% too narrow, by our tests."], "caution": "Some of these results are doubtful; see the notes after them.", "structure": {"cell": {"a": 13.5, "b": 10.442, "c": 6.806, "beta": 90.48}, "sites": [["Sr", "4e", 0, 0.0982, 0.25], ["Sr", "8f", 0.1221, 0.3704, 0.5381], ["Al", "8f", 0.205, 0.1234, 0.9189], ["As", "8f", 0.116, 0.3245, 0.0245], ["As", "8f", 0.159, 0.0822, 0.5741]], "relaxed_in": "r²SCAN+rVV10", "starting_structure": "a calculated one from the Materials Project"}, "values": {"host_band_gap_eV": 1.78, "stable_charges": null, "transition_levels": [{"charges": "+1/0", "above_valence_band_eV": null, "below_conduction_band_eV": null}, {"charges": "0/-1", "above_valence_band_eV": null, "below_conduction_band_eV": null}], "formation_energy_with_fermi_level_at_valence_band_top_eV": {"+1": -0.08, "0": null, "-1": 2.83}, "formation_energy_with_fermi_level_in_mid_gap_eV": null, "growth_for_these_energies": {"favours_the_defect": "most", "chemical_potentials_from_elements_at_0_K_eV": {"Si": 0.0, "Al": -0.73}, "in_equilibrium_with": ["solid Sr₃Si₂As₄ from the Materials Project"]}, "unpaired_electrons": {"+1": 0, "0": 1, "-1": 0}}, "ground_state": {"method": "r²SCAN+rVV10", "program": "our DFT code", "energy_above_hull_meV_per_atom": 0, "magnetic_order": "none"}, "notes_on_the_results": {"notes": ["Aligned by the mean electrostatic potential, HSE06's valence-band top lies 0.19 eV below r²SCAN+rVV10's, and its conduction-band bottom 0.12 eV above r²SCAN+rVV10's, whose gap is 1.46 eV with the supercell's settings. Unless it is said below, a deep level stays put while those edges move, so its depth changes by that edge's shift.", "The charges' crossing (+1/−1) lies 1.46 eV above the valence-band top.", "At a charge of +1, it has 4 As at 2.37 to 2.42 Å, where Al had 4 As at 2.46 to 2.53 Å. At a charge of −1, it has 4 As at 2.43 to 2.94 Å, where Al had 4 As at 2.46 to 2.53 Å. At a charge of 0 the defect has the localised electron. 28% of its orbital is on one Si, with 26% in all on two As and 9% on one Sr, up to 5.3 Å away. The Si's 4 bonds to As, of 2.37 to 2.42 Å, lengthen by between 0.03 and 0.23 Å.", "The following capture's numbers are only for information, and aren't settled, since the energy of one of its two charges isn't. At a charge of 0 the defect can capture a hole from the valence-band top, which frees 1.29 eV. The atoms then move, by 3.7 amu^½ Å in mass-weighted distance, and give 0.43 eV to phonons, so the emission peaks at 0.86 eV. Of that relaxation, 0.10 eV is the correction for the cell's size, mostly for the ions' polarisation beyond it. The motion and its forces are only those within the cell. By the forces that set off that motion, the phonons' mean energy is 21 meV, and so the Huang–Rhys factor is 21. That makes the band 0.22 eV wide at half its height in the cold, and 0.36 eV at 300 K. The two states' parabolas cross 0.43 eV up, which is the classical barrier to capture without light. Any error in HSE06's gap passes into these energies.", "At a charge of 0 the electron is loosely trapped. In our tests such ones came out up to 1.1 eV deeper than in HSE06, so that charge's energy and levels aren't settled. That charge may be the lowest in mid-gap, so the energy there isn't settled.", "These numbers aren't settled, and are only for information. The charges that came out stable are +1, 0 and −1. With the Fermi level at the valence-band top, the formation energy came out at 1.21 eV at a charge of 0. A localised carrier's energy is from an orbital of the distorted cell without it, and moves with its band edge from r²SCAN to HSE06. Counted from the valence-band top, the runs put the level (+1/0) at 1.29 eV and the level (0/−1) at 1.62 eV. In mid-gap the formation energy came out at 0.80 eV.", "With the Fermi level less than 0.08 eV above the valence-band top its energy is below zero, so it would form until it had pushed the Fermi level back."]}, "run_times": {"this_property": ["Our DFT code, r²SCAN single point (18 atoms, 24 k-points): 7 s on 4 vCPUs (AMD EPYC).", "Our DFT code, r²SCAN single point (18 atoms, 90 k-points): 14 s on 16 vCPUs (AMD EPYC).", "Our DFT code, r²SCAN single point with band energies (18 atoms, 24 k-points, bands at 64 k-points): 16 s on 16 vCPUs (AMD EPYC).", "Our DFT code, r²SCAN single point with band energies, 2 runs (18 atoms): 12 s (24 k-points, bands at 5 k-points) and 27 s (50 k-points, bands at 4 k-points) on 4 vCPUs (AMD EPYC).", "Our DFT code, HSE06 single point with band energies (18 atoms, 36 k-points, bands at 1 k-point): 2.2 min on 32 vCPUs (AMD EPYC).", "Our DFT code, r²SCAN DFPT Γ-point phonons, permittivity and Born charges with their ground state (18 atoms, 30 k-points, further k-points of its own for the field's response): 7.4 min on 16 vCPUs (Intel Xeon).", "pydefect, finite-size charge corrections, 16 runs: 2 to 4 s each on 4 vCPUs (AMD EPYC), summing to 37 s.", "Its runs, timed or not, include those on the perfect crystal, and any on an element, but not those behind its hull of competing phases."]}}